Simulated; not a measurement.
{"subject": "A step of wet etching: the Si–O bond of Si(OH)₃–OSi(OH)F₂, attacked in water by HF with H₃O⁺, with 3 further water molecules", "context": "The cluster is a free molecule that stands for one site of SiO₂, with no lattice to hold it. The etchant is met in acidified HF. Clusters and etchants are crossed systematically, so this needn't be a workable etch, and one step's rate isn't a film's etch rate.", "cluster_smiles": "O[Si](F)(F)[O:2][Si:1](O)(O)O", "etchant_smiles": "[FH:3].[OH3+]", "numbered_atoms": "1 is the centre, 2 leaves it, and 3 or an atom like it attacks. Protons on N, O, S and halogens are free to move, so the names are of the starting forms.", "total_charge": 1, "method": {"search": "A learned potential (OrbMol-v2), with a correction for the solvent that we fitted to DFT, searched at random for the complexes, intermediates and saddles, with protons passing directly or by way of the other molecules. It kept only paths on which the named etchant breaks the named bond, though a water may bind the centre too, and which leave the cluster's other bonds whole. So an attack by another of the molecules, on another bond or on a capping group may be faster. Most of that search ran on a quicker network that we taught to copy the potential, which then refined the lowest. All structures are closed shells, so no path by way of radicals, or of the solid's own electrons and holes, was searched.", "structures_and_vibrations": "B3LYP-D4 in PySCF, in a C-PCM continuum of water with SMD's radii (but at least 2 Å for metals), then converged the lowest candidates, followed each saddle downhill to both its ends by relaxations in short steps, and gave the vibrations, by differences of its forces. Its basis is def2-SVP on H to F, and def2-TZVP on heavier atoms without the main groups' f functions, with diffuse functions on N, chalcogens and halogens. Every structure, vibration and energy here is from DFT or beyond. ", "energies": "Final energies are single points by PySCF, in the def2-TZVPD basis with density fitting, in SMD's continuum of water at 25 °C, with SMD18's radii for Br and I and at least 2 Å for each metal. Elements past Kr have def2's scalar-relativistic core potentials, and there is no other relativity, no spin–orbit coupling and no counterpoise correction. The second continuum is C-PCM, with 1.2 times the van der Waals radii (1.32 Å for H, and at least 2.4 Å for metals) and no surface tensions. The values in a vacuum are on the same structures. There most ions with two or more negative charges don't bind their last electrons, which only the basis holds in. CCSD(T) is a composite estimate of its basis limit in a vacuum, with ωB97M-V's solvation energy added: Hartree–Fock in quadruple zeta, MP2's correlation extrapolated from triple and quadruple zeta (both by PySCF), and Psi4's DLPNO-CCSD(T) less its local MP2 in triple zeta, with its normal cut-offs, but for a tight one on pairs and looser ones on triples. The bases are jun-cc-pV(n+d)Z for H, B to F and Al to Cl, cc-pwCVnZ for the d block, and aug-cc-pwCVnZ less its highest diffuse shell for the heavier p block, with core potentials from Cu on. The d block's outer cores and the heavier p block's d shells are correlated, and other cores are frozen. On 14 small reactions of ours, the local approximation was 0.014 eV (0.6% of their mean size) from canonical CCSD(T) on average, and at most 0.04 eV (3%), and bound every complex a little too weakly.", "charges_and_bond_orders": "Charges, Wiberg's bond orders (both in intrinsic atomic orbitals) and frontier levels are ωB97M-V's in SMD. Atoms are numbered by their lines in that point's own structure, and angles are in degrees.", "free_energies": "A free energy adds to each method's energy the zero-point and thermal terms of a rigid rotor and harmonic oscillator, with Grimme's free-rotor entropy for soft modes, at 1 mol/L. Each state is the lowest arrangement that was found for it, with no symmetry number or entropy of conformers, so values are for one bond. Changes of conformer and of hydrogen bonds, the moves of protons away from an intermediate's centre or within the reactants' and products' complexes, and a metal's uptake of water are all taken to be fast.", "barriers_and_rates": "The barrier is the largest rise in free energy along the path, from the separate reactants, their complex, or any intermediate that is reached before that rise's top. B3LYP-D4, with estimated thermal terms, judges which minima off the path are so reached. But where such a minimum seemed deep enough to raise the barrier, and its way in lay within about 30 kJ/mol of that top, ωB97M-V at 25 °C settles it for all methods. Every method's barrier is along the path that is lowest by ωB97M-V, which needn't be its own lowest. Rates are Eyring's, with no tunnelling or recrossing. The continuum is that of pure water at 25 °C at every temperature, which is a rough stand-in for a hot or concentrated bath, and its own entropy is counted in the energy. Bringing molecules together costs a gas's entropy here, so a barrier from the separate reactants probably grows too fast with temperature, by roughly 15 kJ/mol in 100 K, and these rates give no reliable activation energy."}, "known_errors": "These calculations missed their check against measurements, in every method. On 31 measured rates of molecules in water, ωB97M-V's barriers are 13 kJ/mol (17%) off on average, which is over a hundredfold in rate. It orders 49 of 53 clearly different pairs of molecules' rates rightly, but its differences are about as far off as the measured ones are large. Against 19 etch rates of Si, Ge and their compounds, each taken as one site's barrier, it's 27 kJ/mol (30%) off, and orders only 16 of 21 clear pairs rightly, so it doesn't predict selectivities. Its 22 activation energies are 30 kJ/mol (51%) too low on average. No molecule tested an oxidation, fluoride's attack on Si, or any bond of Si or Ge but Si–O, and nothing tested HfO₂, ZrO₂, a low-k film or any III–V compound but AlN. For Si–O bonds, ωB97M-V's barriers are 13 kJ/mol (19%) too high on average for four methylsiloxanes with H₃O⁺ and OH⁻, but 30 (30%) too low against six etch rates of silica. In our own tests, three new searches in place of the one, with an earlier and less thorough way of following them up, moved 102 barriers by 4 kJ/mol (6%) on average, 13 of them by over 10, and by at most 26. Converging and vibrating the structures again in a triple-zeta basis on every atom moved 21 smaller cases' barriers by 1.2 kJ/mol (1.4%) on average, and by at most 4. The forces leave out the grid's response. Adding it, on a finer grid, moved 34 structures' free energies by 0.3 kJ/mol on average (0.4% of a typical barrier), and by at most 3.", "separate_reactants": {"about": "The zero of every level is the cluster alone at 1 mol/L, and the etchant together with its waters at 1 mol/L, each in the continuum. That leaves out the coming together of HF and H₃O⁺ from a dilute bath, whose free energy is +21 kJ/mol by ωB97M-V at 1 mol/L, from three waters round each.", "cluster": {"centre": "Si2", "centre's_charge": 1.98, "centre's_neighbours": [{"atoms": "Si2–O5", "group": "O(Si), which leaves", "length_ang": 1.635, "bond_order": 0.66, "charge": -1.03, "hydrogen_bonds_accepted": 0}, {"atoms": "Si2–O1", "group": "OH", "length_ang": 1.626, "bond_order": 0.77, "charge": -0.91, "hydrogen_bonds_accepted": 0, "angle_from_the_leaving_atom": 111}, {"atoms": "Si2–O3", "group": "OH", "length_ang": 1.626, "bond_order": 0.77, "charge": -0.91, "hydrogen_bonds_accepted": 0, "angle_from_the_leaving_atom": 111}, {"atoms": "Si2–O4", "group": "OH", "length_ang": 1.631, "bond_order": 0.76, "charge": -0.91, "hydrogen_bonds_accepted": 0, "angle_from_the_leaving_atom": 104}], "highest_filled_eV": -11.676, "lowest_empty_eV": 0.455}, "etchant_with_its_waters": {"molecules": "HF + H₃O⁺ + 3 H₂O", "highest_filled_eV": -12.274, "imaginary_modes_counted_as_real_per_cm": ["30i"]}}, "mechanism": "associative: the centre takes a new group, and the bond breaks afterwards", "lowest_path_found": [{"point": "the reactants' complex", "molecules": "Si₂H₄O₅F₂ + F⁻ + 2 H₃O⁺ + 2 H₂O", "free_energy_at_25_C_kJ_per_mol": {"ωB97M-V": 24.2, "PBE0-D3(BJ)": 17.8, "r²SCAN-D4": 17.7, "LC-ωPBE-D3(BJ)": 26.2}, "energy_without_thermal_terms_by_ωB97M-V_kJ_per_mol": -54.0, "centre": "Si6", "centre's_charge": 1.98, "centre's_neighbours": [{"atoms": "Si6–O5", "group": "O(Si), which leaves", "length_ang": 1.635, "bond_order": 0.68, "charge": -1.02, "hydrogen_bonds_accepted": 0}, {"atoms": "Si6–O7", "group": "OH", "length_ang": 1.624, "bond_order": 0.78, "charge": -0.91, "hydrogen_bonds_accepted": 0, "angle_from_the_leaving_atom": 110}, {"atoms": "Si6–O8", "group": "OH", "length_ang": 1.612, "bond_order": 0.81, "charge": -0.93, "hydrogen_bonds_accepted": 0, "angle_from_the_leaving_atom": 111}, {"atoms": "Si6–O9", "group": "OH", "length_ang": 1.647, "bond_order": 0.69, "charge": -0.86, "hydrogen_bonds_accepted": 1, "angle_from_the_leaving_atom": 109}]}, {"point": "saddle 1", "what": "Between the two ends of its descents, Si6–F10 forms, H24 moves from F10 to O12 and H27 moves from O14 to O9.", "unstable_mode_per_cm": "223i", "that_mode_mostly_changes": ["Si6–F10", "F10–H24", "O12–H24"], "free_energy_at_25_C_kJ_per_mol": {"ωB97M-V": 58.8, "PBE0-D3(BJ)": 59.0, "r²SCAN-D4": 53.0, "LC-ωPBE-D3(BJ)": 62.3}, "energy_without_thermal_terms_by_ωB97M-V_kJ_per_mol": -23.4, "centre": "Si6", "centre's_charge": 1.94, "centre's_neighbours": [{"atoms": "Si6–O5", "group": "O(Si), which leaves", "length_ang": 1.631, "bond_order": 0.67, "charge": -1.02, "hydrogen_bonds_accepted": 0}, {"atoms": "Si6–O7", "group": "OH", "length_ang": 1.654, "bond_order": 0.72, "charge": -0.88, "hydrogen_bonds_accepted": 1, "angle_from_the_leaving_atom": 115}, {"atoms": "Si6–O8", "group": "OH", "length_ang": 1.632, "bond_order": 0.78, "charge": -0.9, "hydrogen_bonds_accepted": 0, "angle_from_the_leaving_atom": 119}, {"atoms": "Si6–O9", "group": "OH", "length_ang": 1.696, "bond_order": 0.62, "charge": -0.85, "hydrogen_bonds_accepted": 1, "angle_from_the_leaving_atom": 97}, {"atoms": "Si6–F10", "group": "F", "length_ang": 2.204, "bond_order": 0.21, "charge": -0.6, "hydrogen_bonds_accepted": 1, "angle_from_the_leaving_atom": 82}], "other_changing_bonds": [{"atoms": "O9–H27", "length_ang": 1.499, "bond_order": 0.2}, {"atoms": "F10–H24", "length_ang": 1.231, "bond_order": 0.33}, {"atoms": "O12–H24", "length_ang": 1.131, "bond_order": 0.49}, {"atoms": "O14–H27", "length_ang": 1.043, "bond_order": 0.62}]}, {"point": "intermediate 1", "what": "an adduct", "molecules": "Si₂H₅O₅F₃ + H₃O⁺ + 3 H₂O", "free_energy_at_25_C_kJ_per_mol": {"ωB97M-V": 10.1, "PBE0-D3(BJ)": 14.6, "r²SCAN-D4": 12.2, "LC-ωPBE-D3(BJ)": 16.8}, "energy_without_thermal_terms_by_ωB97M-V_kJ_per_mol": -76.1, "centre": "Si6", "centre's_charge": 1.95, "centre's_neighbours": [{"atoms": "Si6–O5", "group": "O(Si), which leaves", "length_ang": 1.659, "bond_order": 0.64, "charge": -1.03, "hydrogen_bonds_accepted": 0}, {"atoms": "Si6–O7", "group": "OH", "length_ang": 1.651, "bond_order": 0.75, "charge": -0.91, "hydrogen_bonds_accepted": 0, "angle_from_the_leaving_atom": 121}, {"atoms": "Si6–O8", "group": "OH₂", "length_ang": 1.88, "bond_order": 0.4, "charge": -0.7, "hydrogen_bonds_accepted": 0, "angle_from_the_leaving_atom": 87}, {"atoms": "Si6–O9", "group": "OH", "length_ang": 1.682, "bond_order": 0.66, "charge": -0.85, "hydrogen_bonds_accepted": 1, "angle_from_the_leaving_atom": 116}, {"atoms": "Si6–F10", "group": "F", "length_ang": 1.688, "bond_order": 0.53, "charge": -0.64, "hydrogen_bonds_accepted": 0, "angle_from_the_leaving_atom": 94}]}, {"point": "saddle 2", "what": "Between the two ends of its descents, H22 moves from O8 to O14.", "unstable_mode_per_cm": "160i", "that_mode_mostly_changes": ["O14–H22", "O8–H22"], "free_energy_at_25_C_kJ_per_mol": {"ωB97M-V": 24.3, "PBE0-D3(BJ)": 26.5, "r²SCAN-D4": 19.9, "LC-ωPBE-D3(BJ)": 28.2}, "energy_without_thermal_terms_by_ωB97M-V_kJ_per_mol": -58.0, "note": "By ωB97M-V, with the thermal terms, it lies under a neighbouring minimum, and so is no barrier from that side.", "centre": "Si6", "centre's_charge": 1.95, "centre's_neighbours": [{"atoms": "Si6–O5", "group": "O(Si), which leaves", "length_ang": 1.711, "bond_order": 0.55, "charge": -1.04, "hydrogen_bonds_accepted": 0}, {"atoms": "Si6–O7", "group": "OH", "length_ang": 1.661, "bond_order": 0.74, "charge": -0.91, "hydrogen_bonds_accepted": 0, "angle_from_the_leaving_atom": 93}, {"atoms": "Si6–O8", "group": "OH₂", "length_ang": 1.742, "bond_order": 0.54, "charge": -0.74, "hydrogen_bonds_accepted": 0, "angle_from_the_leaving_atom": 88}, {"atoms": "Si6–O9", "group": "OH", "length_ang": 1.688, "bond_order": 0.65, "charge": -0.84, "hydrogen_bonds_accepted": 1, "angle_from_the_leaving_atom": 90}, {"atoms": "Si6–F10", "group": "F", "length_ang": 1.712, "bond_order": 0.51, "charge": -0.65, "hydrogen_bonds_accepted": 0, "angle_from_the_leaving_atom": 174}], "other_changing_bonds": [{"atoms": "O8–H22", "length_ang": 1.145, "bond_order": 0.47}, {"atoms": "O14–H22", "length_ang": 1.276, "bond_order": 0.35}]}, {"point": "intermediate 2", "what": "an adduct", "molecules": "Si₂H₄O₅F₃⁻ + 2 H₃O⁺ + 2 H₂O", "free_energy_at_25_C_kJ_per_mol": {"ωB97M-V": 25.6, "PBE0-D3(BJ)": 28.5, "r²SCAN-D4": 22.1, "LC-ωPBE-D3(BJ)": 29.7}, "energy_without_thermal_terms_by_ωB97M-V_kJ_per_mol": -57.3, "centre": "Si6", "centre's_charge": 1.94, "centre's_neighbours": [{"atoms": "Si6–O5", "group": "O(Si), which leaves", "length_ang": 1.737, "bond_order": 0.52, "charge": -1.04, "hydrogen_bonds_accepted": 0}, {"atoms": "Si6–O7", "group": "OH", "length_ang": 1.668, "bond_order": 0.72, "charge": -0.91, "hydrogen_bonds_accepted": 0, "angle_from_the_leaving_atom": 91}, {"atoms": "Si6–O8", "group": "OH", "length_ang": 1.702, "bond_order": 0.62, "charge": -0.83, "hydrogen_bonds_accepted": 1, "angle_from_the_leaving_atom": 88}, {"atoms": "Si6–O9", "group": "OH", "length_ang": 1.694, "bond_order": 0.64, "charge": -0.85, "hydrogen_bonds_accepted": 1, "angle_from_the_leaving_atom": 90}, {"atoms": "Si6–F10", "group": "F", "length_ang": 1.723, "bond_order": 0.5, "charge": -0.65, "hydrogen_bonds_accepted": 0, "angle_from_the_leaving_atom": 177}]}, {"point": "saddle 3", "what": "Between the two ends of its descents, Si6–O5 breaks and H22 moves from O14 to O5.", "unstable_mode_per_cm": "116i", "that_mode_mostly_changes": ["O5–Si6"], "free_energy_at_25_C_kJ_per_mol": {"ωB97M-V": 32.3, "PBE0-D3(BJ)": 38.3, "r²SCAN-D4": 34.4, "LC-ωPBE-D3(BJ)": 40.1}, "energy_without_thermal_terms_by_ωB97M-V_kJ_per_mol": -41.8, "centre": "Si6", "centre's_charge": 1.98, "centre's_neighbours": [{"atoms": "Si6–O5", "group": "OH(Si), which leaves", "length_ang": 2.22, "bond_order": 0.21, "charge": -0.9, "hydrogen_bonds_accepted": 0}, {"atoms": "Si6–O7", "group": "OH", "length_ang": 1.646, "bond_order": 0.71, "charge": -0.89, "hydrogen_bonds_accepted": 0, "angle_from_the_leaving_atom": 78}, {"atoms": "Si6–O8", "group": "OH", "length_ang": 1.633, "bond_order": 0.77, "charge": -0.9, "hydrogen_bonds_accepted": 0, "angle_from_the_leaving_atom": 85}, {"atoms": "Si6–O9", "group": "OH", "length_ang": 1.658, "bond_order": 0.69, "charge": -0.86, "hydrogen_bonds_accepted": 1, "angle_from_the_leaving_atom": 81}, {"atoms": "Si6–F10", "group": "F", "length_ang": 1.64, "bond_order": 0.58, "charge": -0.61, "hydrogen_bonds_accepted": 0, "angle_from_the_leaving_atom": 178}], "other_changing_bonds": [{"atoms": "O5–H22", "length_ang": 1.05, "bond_order": 0.6}, {"atoms": "O14–H22", "length_ang": 1.449, "bond_order": 0.23}]}, {"point": "the products' complex", "molecules": "SiH₂O₂F₂ + SiH₃O₃F + H₃O⁺ + 3 H₂O", "free_energy_at_25_C_kJ_per_mol": {"ωB97M-V": 5.0, "PBE0-D3(BJ)": 1.8, "r²SCAN-D4": 2.3, "LC-ωPBE-D3(BJ)": 11.6}, "energy_without_thermal_terms_by_ωB97M-V_kJ_per_mol": -66.1, "centre": "Si6", "centre's_charge": 2.03, "centre's_neighbours": [{"atoms": "Si6–O5", "group": "OH(Si), which leaves", "length_ang": 4.377, "bond_order": 0, "charge": -0.93, "hydrogen_bonds_accepted": 0}, {"atoms": "Si6–O7", "group": "OH", "length_ang": 1.632, "bond_order": 0.72, "charge": -0.88, "hydrogen_bonds_accepted": 1}, {"atoms": "Si6–O8", "group": "OH", "length_ang": 1.617, "bond_order": 0.79, "charge": -0.91, "hydrogen_bonds_accepted": 0}, {"atoms": "Si6–O9", "group": "OH", "length_ang": 1.616, "bond_order": 0.77, "charge": -0.89, "hydrogen_bonds_accepted": 1}, {"atoms": "Si6–F10", "group": "F", "length_ang": 1.603, "bond_order": 0.63, "charge": -0.58, "hydrogen_bonds_accepted": 0}], "imaginary_modes_counted_as_real_per_cm": ["14i"]}], "barrier": {"at_25_C_kJ_per_mol": {"ωB97M-V": 58.8, "PBE0-D3(BJ)": 59.0, "r²SCAN-D4": 53.0, "LC-ωPBE-D3(BJ)": 62.3, "ωB97M-V in C-PCM": 70.0}, "range_over_the_methods_kJ_per_mol": 17.0, "that_range_as_percent_of_ωB97M-V's_barrier": 29, "by_ωB97M-V_it_runs": "from the separate reactants to saddle 1", "its_parts_by_ωB97M-V_kJ_per_mol": {"energy_in_a_vacuum": -37.8, "the_continuum": 14.4, "zero_point_energy": 19.0, "thermal_enthalpy": -5.6, "minus_T_times_entropy": 68.7}, "the_same_rise_by_the_structures'_B3LYP-D4_kJ_per_mol": 51.4}, "rates": [{"celsius": 25, "barrier_by_ωB97M-V_kJ_per_mol": 58.8, "log10_of_the_rate_per_second_with_1_mol_per_L_of_etchant_with_its_parts_together": {"ωB97M-V": 2.5, "PBE0-D3(BJ)": 2.5, "r²SCAN-D4": 3.5, "LC-ωPBE-D3(BJ)": 1.9, "ωB97M-V in C-PCM": 0.5}}, {"celsius": 80, "barrier_by_ωB97M-V_kJ_per_mol": 71.4, "log10_of_the_rate_per_second_with_1_mol_per_L_of_etchant_with_its_parts_together": {"ωB97M-V": 2.3, "PBE0-D3(BJ)": 2.3, "r²SCAN-D4": 3.2, "LC-ωPBE-D3(BJ)": 1.8, "ωB97M-V in C-PCM": 0.6}}], "another_path": {"mechanism": "associative: the centre takes a new group, and the bond breaks afterwards", "points": ["the reactants' complex", {"point": "saddle 4", "what": "Between the two ends of its descents, Si6–F10 forms and H24 moves from F10 to O12.", "unstable_mode_per_cm": "206i", "that_mode_mostly_changes": ["Si6–F10", "F10–H24"], "free_energy_at_25_C_kJ_per_mol": {"ωB97M-V": 60.9, "PBE0-D3(BJ)": 61.8, "r²SCAN-D4": 56.0, "LC-ωPBE-D3(BJ)": 64.8}, "energy_without_thermal_terms_by_ωB97M-V_kJ_per_mol": -21.8, "centre": "Si6", "centre's_charge": 1.93, "centre's_neighbours": [{"atoms": "Si6–O5", "group": "O(Si), which leaves", "length_ang": 1.652, "bond_order": 0.64, "charge": -1.01, "hydrogen_bonds_accepted": 0}, {"atoms": "Si6–O7", "group": "OH", "length_ang": 1.662, "bond_order": 0.7, "charge": -0.86, "hydrogen_bonds_accepted": 1, "angle_from_the_leaving_atom": 115}, {"atoms": "Si6–O8", "group": "OH", "length_ang": 1.636, "bond_order": 0.78, "charge": -0.9, "hydrogen_bonds_accepted": 0, "angle_from_the_leaving_atom": 116}, {"atoms": "Si6–O9", "group": "OH", "length_ang": 1.68, "bond_order": 0.66, "charge": -0.9, "hydrogen_bonds_accepted": 1, "angle_from_the_leaving_atom": 101}, {"atoms": "Si6–F10", "group": "F", "length_ang": 2.154, "bond_order": 0.23, "charge": -0.61, "hydrogen_bonds_accepted": 1, "angle_from_the_leaving_atom": 82}], "other_changing_bonds": [{"atoms": "F10–H24", "length_ang": 1.267, "bond_order": 0.3}, {"atoms": "O12–H24", "length_ang": 1.107, "bond_order": 0.52}]}, "intermediate 2", "saddle 3", "the products' complex"], "barrier_at_25_C_kJ_per_mol": {"ωB97M-V": 60.9, "PBE0-D3(BJ)": 61.8, "r²SCAN-D4": 56.0, "LC-ωPBE-D3(BJ)": 64.8, "ωB97M-V in C-PCM": 69.5}}, "net_reaction": {"about": "That bond's reaction with the neutral reagent, between separate molecules in the continuum with no explicit water, each at 1 mol/L but for water, which is pure. Against eight measured equilibria, ωB97M-V's net reactions are 28 kJ/mol (109%) too favourable for the four in which HF replaces a borate's OH, and 6 (47%) off on average for the rest. Against the NBS tables (Wagman et al., J. Phys. Chem. Ref. Data 11, Suppl. 2, 1982), ωB97M-V in SMD hydrates a lone HF 14 kJ/mol (43%) too weakly, and a water 4 kJ/mol (16%) too strongly, which by itself makes the side with HF too high.", "smiles": "F + O[Si](O)(O)O[Si](O)(F)F >> O[Si](O)(F)F + O[Si](O)(O)F", "free_energy_at_25_C_kJ_per_mol": {"ωB97M-V": -36.7, "PBE0-D3(BJ)": -35.0, "r²SCAN-D4": -39.1, "LC-ωPBE-D3(BJ)": -33.9, "CCSD(T)": -35.3}, "energy_without_thermal_terms_by_ωB97M-V_kJ_per_mol": -22.7}, "other_saddles_or_held_points": {"about": "These are the structures' own B3LYP-D4 energies, with no thermal terms, above the reactants' complex. None is on the paths above.", "list": [{"between": ["intermediate 1", "an adduct"], "is_a_saddle": true, "energy_kJ_per_mol": 23.5, "changing_bonds_ang": ["O–H 1.18", "O–H 1.24"]}, {"between": ["intermediate 2", "an adduct"], "is_a_saddle": true, "energy_kJ_per_mol": 40.1, "changing_bonds_ang": ["O–H 1.15", "O–H 1.27"]}, {"between": ["the reactants' complex", "an adduct"], "is_a_saddle": true, "energy_kJ_per_mol": 62.7, "changing_bonds_ang": ["Si–F 2.09", "O–H 1.41", "F–H 1.24", "O–H 1.07", "O–H 1.12"]}]}, "starts_in_the_search": 9941, "series": ["Si(OH)₃ bound to another Si through O, in which what changes is the group that leaves", "Si(OH)₃–OSi(OH)F₂ with each etchant"], "structures_ang": {"the separate cluster": ["O -1.873 1.685 -0.777", "Si -0.954 0.345 -0.823", "O -0.607 0.201 -2.406", "O -1.655 -0.974 -0.166", "O 0.406 0.544 0.062", "Si 1.476 0.082 1.145", "O 1.828 -1.475 0.961", "F 0.938 0.383 2.619", "F 2.775 0.997 1.005", "H -2.226 1.993 0.071", "H -0.064 -0.541 -2.711", "H -2.493 -1.302 -0.526", "H 2.450 -1.937 1.546"], "the reactants' complex": ["O -2.797 -0.341 1.561", "Si -1.702 0.553 2.301", "F -1.593 2.007 1.619", "F -2.204 0.865 3.780", "O -0.231 -0.070 2.358", "Si 1.065 -0.892 1.794", "O 1.840 -1.614 3.025", "O 0.626 -1.904 0.618", "O 2.148 0.167 1.146", "F -1.789 -1.728 -0.309", "O 1.733 1.212 -1.204", "O -1.294 -0.259 -2.150", "O -0.707 2.134 -1.132", "O 1.238 -0.794 -2.800", "H -2.489 -0.929 0.802", "H 1.366 -2.238 3.596", "H -0.300 -1.890 0.250", "H 2.680 0.731 1.730", "H 1.566 -1.657 -2.493", "H 1.636 0.430 -1.842", "H 1.937 0.829 -0.287", "H 0.819 1.651 -1.152", "H -1.184 0.664 -1.774", "H -1.539 -0.916 -1.342", "H -0.908 2.927 -1.655", "H -1.045 2.304 -0.234", "H 1.513 -0.717 -3.729", "H -0.385 -0.524 -2.477"], "saddle 1": ["O -2.050 1.731 0.332", "Si -1.960 0.439 1.274", "F -3.364 -0.329 1.303", "F -1.767 0.931 2.782", "O -0.826 -0.593 0.861", "Si 0.532 -1.497 0.859", "O 1.571 -1.199 -0.392", "O 0.495 -2.975 1.550", "O 1.356 -0.637 2.068", "F -0.544 -2.555 -0.747", "O 1.783 1.484 -0.888", "O -1.572 -1.101 -2.296", "O -0.746 1.371 -1.953", "O 1.785 1.824 1.636", "H -1.610 1.692 -0.563", "H 1.366 -1.667 -1.217", "H 0.082 -3.674 1.021", "H 2.163 -1.038 2.425", "H 1.879 0.500 -0.841", "H -0.901 1.960 -2.708", "H 2.543 1.816 -1.393", "H 1.800 1.836 0.601", "H -1.227 -0.155 -2.186", "H -1.097 -1.793 -1.540", "H -2.533 -1.074 -2.143", "H 0.200 1.489 -1.689", "H 1.596 0.833 1.899", "H 1.044 2.379 1.945"], "intermediate 1": ["O 2.295 2.296 0.086", "Si 1.125 3.066 0.869", "F 0.944 4.549 0.297", "F 1.612 3.298 2.375", "O -0.295 2.346 0.819", "Si -1.203 1.031 1.263", "O -2.839 1.022 1.042", "O -1.115 0.481 -0.533", "O -0.340 -0.359 1.657", "F -1.299 1.507 2.880", "O -0.014 -2.483 0.283", "O -2.116 -1.950 -1.188", "O 2.141 -2.129 -1.137", "O 1.316 0.455 -1.567", "H 2.028 1.594 -0.573", "H -3.350 1.236 1.836", "H -0.206 0.457 -0.961", "H -0.167 -0.478 2.604", "H 0.832 -2.394 -0.272", "H 1.689 -0.456 -1.485", "H -0.802 -2.434 -0.343", "H -1.584 -0.355 -0.791", "H -2.975 -2.231 -0.830", "H -2.140 -2.169 -2.135", "H 2.224 -2.711 -1.911", "H 2.968 -2.240 -0.638", "H -0.096 -1.637 0.863", "H 1.365 0.687 -2.508"], "saddle 2": ["O -0.659 -0.476 -2.354", "Si -1.159 0.808 -1.503", "F -2.761 0.883 -1.534", "F -0.682 2.081 -2.348", "O -0.604 0.853 -0.032", "Si -0.662 1.305 1.617", "O -2.088 2.133 1.420", "O 0.864 2.109 1.375", "O -0.609 -0.320 2.068", "F -0.540 1.781 3.257", "O 0.380 -2.136 0.593", "O -1.416 -2.822 -1.194", "O 1.926 -0.941 -1.150", "O 2.391 1.625 -0.440", "H -0.955 -1.369 -2.044", "H -2.414 2.568 2.221", "H 1.309 2.486 2.152", "H -0.548 -0.491 3.020", "H 1.058 -1.693 -0.018", "H 3.311 1.765 -0.160", "H -0.349 -2.470 -0.021", "H 1.591 1.883 0.521", "H -2.346 -2.849 -0.913", "H -1.256 -3.663 -1.652", "H 1.267 -0.863 -1.871", "H 2.668 -1.451 -1.514", "H -0.029 -1.402 1.196", "H 2.312 0.665 -0.692"], "intermediate 2": ["O -0.213 0.090 -2.563", "Si -1.233 0.736 -1.475", "F -2.517 -0.223 -1.334", "F -1.848 2.089 -2.067", "O -0.464 0.920 -0.121", "Si -0.632 1.307 1.564", "O -2.067 2.106 1.274", "O 0.873 2.097 1.471", "O -0.622 -0.345 1.936", "F -0.704 1.688 3.242", "O 0.407 -2.149 0.486", "O -1.515 -3.065 -0.960", "O 1.970 -0.830 -1.190", "O 2.646 1.432 -0.135", "H -0.486 -0.105 -3.473", "H -2.476 2.488 2.064", "H 1.213 2.444 2.310", "H -0.656 -0.555 2.882", "H 1.057 -1.700 -0.139", "H 3.489 1.346 0.347", "H -0.354 -2.534 -0.083", "H 1.887 1.716 0.560", "H -2.176 -2.364 -1.086", "H -1.995 -3.796 -0.538", "H 1.316 -0.583 -1.887", "H 2.683 -1.318 -1.634", "H -0.005 -1.413 1.088", "H 2.420 0.520 -0.539"], "saddle 3": ["O -2.420 0.215 -1.181", "Si -1.184 1.252 -1.328", "F -1.703 2.748 -1.510", "F -0.523 0.879 -2.733", "O -0.026 1.170 -0.206", "Si -0.514 1.461 1.940", "O -1.982 1.647 1.219", "O 0.566 2.684 1.868", "O 0.077 -0.086 2.022", "F -0.935 1.650 3.513", "O 0.359 -2.129 0.429", "O -1.681 -2.488 -1.038", "O 2.521 -1.886 -1.021", "O 2.377 0.846 -0.812", "H -2.938 0.289 -0.361", "H -2.739 1.872 1.781", "H 0.960 2.895 1.010", "H 0.112 -0.466 2.916", "H 1.189 -2.040 -0.141", "H 2.957 1.163 -0.101", "H -0.464 -2.267 -0.189", "H 0.983 1.026 -0.457", "H -2.044 -1.595 -1.223", "H -1.454 -2.863 -1.904", "H 2.430 -2.211 -1.933", "H 3.289 -2.354 -0.654", "H 0.240 -1.290 0.979", "H 2.545 -0.124 -0.885"], "the products' complex": ["O -1.837 0.333 -1.114", "Si -0.832 0.930 -2.224", "F -1.666 1.660 -3.373", "F -0.168 -0.335 -2.954", "O 0.269 1.971 -1.713", "Si -0.683 1.034 2.455", "O -1.818 1.371 1.332", "O -0.236 2.428 3.142", "O 0.499 0.168 1.773", "F -1.310 0.056 3.560", "O 0.453 -2.193 0.585", "O -1.875 -2.330 -0.373", "O 2.101 -1.507 -1.320", "O 2.120 0.964 -0.109", "H -1.883 0.748 -0.210", "H -2.546 1.985 1.519", "H 0.375 2.445 3.895", "H 1.154 0.571 1.123", "H 1.098 -2.002 -0.175", "H 2.337 0.108 -0.550", "H -0.502 -2.302 0.171", "H 1.003 1.676 -1.103", "H -1.986 -1.424 -0.743", "H -1.963 -2.937 -1.125", "H 1.641 -1.410 -2.172", "H 2.866 -2.080 -1.493", "H 0.432 -1.353 1.135", "H 2.958 1.421 0.062"], "saddle 4": ["O -1.507 1.997 0.245", "Si -1.929 0.609 0.960", "F -3.464 0.288 0.671", "F -1.847 0.753 2.547", "O -1.009 -0.559 0.424", "Si 0.092 -1.778 0.601", "O 1.514 -1.555 -0.229", "O -0.515 -3.263 0.919", "O 0.753 -1.402 2.099", "F -0.585 -2.247 -1.390", "O 1.807 1.153 2.222", "O -0.745 -0.376 -2.842", "O 0.371 1.728 -1.722", "O 2.361 0.931 -0.238", "H -2.003 2.821 0.381", "H 1.481 -1.836 -1.157", "H -0.979 -3.688 0.182", "H 0.217 -1.610 2.877", "H 1.393 0.259 2.318", "H 0.509 2.475 -2.326", "H 1.116 1.792 2.456", "H 2.147 1.165 0.755", "H -0.306 0.439 -2.428", "H -0.691 -1.241 -2.153", "H -1.680 -0.153 -2.995", "H -0.314 2.014 -1.071", "H 1.639 1.343 -0.823", "H 2.173 -0.059 -0.283"]}, "run_times": ["search by a learned potential (OrbMol-v2) plus a model of solvation (28 atoms): 599 s on 32 vCPUs (AMD EPYC).", "convergence of saddles, with the descents to their ends, by B3LYP-D4 in C-PCM water, in PySCF, 8 runs (28 atoms): 674 to 1,996 s each on 16 vCPUs (AMD EPYC).", "relaxation of the lowest candidates by B3LYP-D4 in C-PCM water, in PySCF, 5 runs (28 atoms): 62 to 699 s each on 16 vCPUs (AMD EPYC).", "vibrations by B3LYP-D4 in C-PCM water, in PySCF, 8 runs (28 atoms): 536 to 967 s each on 32 vCPUs (AMD EPYC, Intel Xeon).", "def2-TZVPD single points in PySCF, in four functionals in SMD water, and in ωB97M-V also in C-PCM and a vacuum, 10 runs (28 atoms): 514 to 924 s each on 8 vCPUs (AMD EPYC, Intel Xeon).", "search by a learned potential (OrbMol-v2) plus a model of solvation, 2 runs (13 to 15 atoms): 153 to 392 s each on 16 vCPUs (AMD EPYC).", "relaxation of the lowest candidates by B3LYP-D4 in C-PCM water, in PySCF, 5 runs (2 to 15 atoms): 12 to 459 s each on 4 vCPUs (AMD EPYC, Intel Xeon).", "vibrations by B3LYP-D4 in C-PCM water, in PySCF (13 atoms): 144 s on 16 vCPUs (AMD EPYC).", "vibrations by B3LYP-D4 in C-PCM water, in PySCF, 4 runs (2 to 15 atoms): 7 to 311 s each on 4 vCPUs (AMD EPYC).", "search by a learned potential (OrbMol-v2) plus a model of solvation, 3 runs (2 to 8 atoms): 11 to 142 s each on 4 vCPUs (AMD EPYC).", "def2-TZVPD single points in PySCF, in four functionals in SMD water, and in ωB97M-V also in C-PCM and a vacuum, 5 runs (2 to 15 atoms): 11 to 222 s each on 4 vCPUs (AMD EPYC)."]}